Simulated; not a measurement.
{"material": "RhGe on InGaAs₂(110)", "family": "semiconductors under one contact", "design": {"semiconductor": "InGaAs2", "face": "(110)", "contact": "RhGe"}, "name": "RhGe on InGaAs₂(110)", "semiconductor": "InGaAs2", "semiconductor_face": "(110)", "contact": "RhGe", "contact_structure": "MnP type", "contact_space_group": "Pnma", "spin": "none, so any magnetic order is left out", "terminating_element": null, "segregated_element": null, "method": "Periodic cells of alternating semiconductor and contact, each with two interfaces and its own orientation of the contact, which takes the strain. The learned potential PET-MAD chose each cell's endings and arrangement. Our DFT code then relaxed all but the semiconductor's middle in r²SCAN (PAW, 480 eV). A barrier joins r²SCAN's Fermi level to the bulk's HSE06 band edges through the electrostatic potential in that middle, with spin–orbit coupling in the valence edge. It and the interface energy are means of the cell's two interfaces. The interface energy is against the bulk semiconductor and the strained contact, whose strain energy is the learned potential's, at the chemical potentials given, which are in the middle of any range that is left free, and against the pure element for any added atoms. That with no reservoir has each cell at the potentials that favour it least, of those that the two crystals allow with the difference between the two mixed elements held as given. A relaxation has settled once its forces are under 0.12 eV/Å and the next step promises under 0.03 eV, or once they are under 0.35 eV/Å and two steps have gained under 0.03 eV.", "check_against_measurements": {"summary": "The calculated electron barriers were compared with 84 published values, for cleanly laid metals and a few silicides on 16 semiconductors, and their difference between two semiconductors under one contact was 0.42 eV off (root mean square), or 0.38 eV without two partly finished cases. Diamond, SiC, GaN and ZnO were then set aside, as their barriers had been 0.6 to 1.2 eV off in separate checks of changing the contact, and on the other eleven it was 0.30 eV off, against 0.58 eV for predicting none, with barriers that were 0.16 eV too low on average, and nearly 0.4 eV on ZnS, ZnTe and CdTe. The difference between two contacts on one III–V crystal was worse than predicting none, and so was that between two nitrides or other such compounds on Si or Ge. On Ge, counting a later comparison, six of the seven contacts that were calculated under 0.35 eV measure 0.49 to 0.60. The ordered alloys, InAs, GaSb, AlSb, AlP, BP, BAs, BeTe, CdSe, the polar faces of CdS, compound contacts on any of these but Si and Ge, hole barriers, interface energies and the effect of changing the face are unchecked.", "properties": {"electron barrier": {"bar": "missed, with an error in a change of 0.42 eV, against a bar of 0.40 and 1.50 for predicting no change, once two partly finished cases are counted", "least_change_taken_as_resolved": "0.45 eV"}}, "failed": {"a barrier's change between two contacts on one III–V crystal": "an error in a change of 0.22 eV, against a bar of 0.40 and 0.17 for predicting no change", "a barrier's change between two nitrides or other such compounds on Si or Ge": "an error in a change of 0.36 eV, against a bar of 0.40 and 0.26 for predicting no change"}}, "notes": ["arsenic's chemical potential is against its layers as r²SCAN relaxed them, which lie much further apart than in grey arsenic", "every interface is clean and at 0 K; the search lets the outer 3 to 4 Å of each crystal mix, which for a reactive metal can take up most or all of the contact, as that may be only 11 Å thick", "the search is short and can miss the lowest arrangement, and the barriers have no image lowering or band bending", "the k-mesh is shifted to leave out the zone's centre, so states at a band's very edge aren't sampled; a negative barrier means that the Fermi level lies in the band, and its size is rough", "VASP supplied the band edges' small steps from the k-mesh to the true extrema, and the spin–orbit shift", "the two mixed elements' chemical potentials differ as the energies of formation of InAs and GaAs do, or as nearly as the contact allows", "InGaAs₂ is an ordered crystal, which stands for the alloy with equal parts"], "caution": "Some of these results are doubtful; see the notes after them.", "electron_barrier_eV": -0.09, "hole_barrier_eV": 0.61, "hse06_band_gap_eV": 0.52, "interface_energy_J_per_m2": 0.86, "interface_energy_with_no_reservoir_J_per_m2": 1.21, "values_are": "means over the cells", "cells_without_a_result": 0, "barrier_standard_error_eV": 0.08, "barrier_standard_error_is": "from the 0.14 eV by which such a contact's cells usually scatter", "chemical_potentials_against_the_elements_eV": {"In": -0.36, "Ga": -0.49, "As": -0.36, "Rh": -0.56, "Ge": -0.56}, "cells": [{"contact_face": "(001)", "contact_strains_percent": [4.7, 0.0], "area_angstrom2": 98.4, "formula": "As52Ga30Ge40In24Rh50", "electron_barrier_eV": -0.06, "hole_barrier_eV": 0.58, "interface_energy_J_per_m2": 0.78, "k_mesh": [4, 2, 1], "largest_force_eV_per_angstrom": 0.056, "relaxation_settled": true, "thickest_mixed_layer_angstrom": 0.0, "contact_atoms": 90, "contact_atoms_over_3.6_angstrom_from_the_semiconductors": 53, "structure_from_the_learned_potential": {"lattice_angstrom": [[0.0, 5.92, 0.0], [-16.617, 0.0, 0.0], [6.511, 3.02, 40.637]], "species": ["Rh", "Rh", "Rh", "Rh", "Rh", "Ge", "Ge", "Ge", "Ge", "Ge", "Ge", "Ge", "Ge", "Ge", "Ge", "Rh", "Rh", "Rh", "Rh", "Rh", "Rh", "Rh", "Rh", "Rh", "Rh", "Ga", "As", "As", "As", "As", "Ga", "Ga", "Ga", "Ga", "In", "As", "In", "As", "As", "As", "In", "In", "Ga", "Ga", "Ga", "Ga", "As", "As", "As", "As", "As", "In", "As", "In", "As", "In", "As", "In", "Ga", "As", "Ga", "As", "Ga", "As", "Ga", "As", "As", "In", "As", "In", "As", "In", "As", "In", "Ga", "As", "Ga", "As", "Ga", "As", "Ga", "As", "As", "In", "As", "In", "As", "In", "As", "In", "Ga", "As", "Ga", "As", "Ga", "As", "Ga", "As", "As", "As", "As", "As", "In", "In", "In", "In", "Ga", "Ga", "Ga", "Ga", "As", "As", "As", "As", "As", "As", "As", "As", "In", "In", "In", "In", "Ga", "Ga", "Ga", "Ga", "As", "As", "As", "As", "Ga", "Rh", "Rh", "Rh", "Rh", "Rh", "Rh", "Rh", "Rh", "Rh", "Rh", "Ge", "Ge", "Ge", "Ge", "Ge", "Ge", "Ge", "Ge", "Ge", "Ge", "Rh", "Rh", "Rh", "Rh", "Rh", "Rh", "Rh", "Rh", "Rh", "Rh", "Ge", "Ge", "Ge", "Ge", "Ge", "Ge", "Ge", "Ge", "Ge", "Ge", "Rh", "Rh", "Rh", "Rh", "Rh", "Rh", "Rh", "Rh", "Rh", "Rh", "Ge", "Ge", "Ge", "Ge", "Ge", "Ge", "Ge", "Ge", "Ge", "Ge", "Rh", "Rh", "Rh", "Rh", "Rh"], "cartesian_positions_angstrom": [[-2.876, 0.494, -15.845], [-9.639, 0.46, -15.794], [-6.305, 0.51, -15.772], [-12.876, 0.476, -15.716], [-16.181, 0.442, -15.673], [-4.582, 2.259, -15.072], [-1.262, 2.208, -14.967], [-7.963, 2.253, -14.991], [-14.513, 2.194, -14.86], [-11.242, 2.208, -14.88], [-3.008, 4.605, -14.268], [-12.869, 4.604, -14.125], [-9.567, 4.543, -14.149], [-16.228, 4.511, -14.055], [-6.224, 4.737, -14.058], [-4.477, 0.516, -13.316], [-8.038, 0.5, -13.251], [-14.559, 0.42, -13.091], [-11.1, 0.463, -13.108], [-1.375, 0.487, -13.144], [-7.722, 3.366, -12.736], [-4.603, 3.363, -12.756], [-1.565, 3.52, -12.621], [-14.356, 3.447, -12.492], [-11.312, 3.427, -12.568], [-16.281, 2.005, -12.213], [-6.233, 1.527, -11.947], [-9.527, 1.887, -11.767], [-12.882, 1.727, -11.624], [-2.96, 1.766, -11.685], [-16.333, 5.216, -11.515], [-9.372, 5.067, -11.545], [-3.228, 5.132, -11.491], [-12.778, 5.175, -11.379], [-6.237, 2.959, -9.622], [-8.332, 4.588, -9.358], [-14.462, 2.922, -9.498], [-4.143, 4.575, -9.288], [-16.582, 4.474, -9.203], [-12.413, 4.49, -9.089], [-10.322, 2.878, -9.299], [-2.107, 2.933, -9.301], [-16.583, 5.921, -7.221], [-8.281, 5.931, -7.252], [-4.188, 5.96, -7.231], [-12.49, 5.962, -7.176], [-6.241, 1.437, -7.386], [-14.545, 1.382, -7.345], [-2.061, 1.31, -7.267], [-10.383, 1.306, -7.241], [-12.462, 4.557, -5.193], [-14.54, 2.96, -5.193], [-8.308, 4.557, -5.193], [-10.385, 2.96, -5.193], [-4.154, 4.557, -5.193], [-6.231, 2.96, -5.193], [-16.617, 4.557, -5.193], [-2.077, 2.96, -5.193], [-12.462, 0.0, -3.116], [-14.54, 1.363, -3.116], [-8.308, 0.0, -3.116], [-10.385, 1.363, -3.116], [-4.154, 0.0, -3.116], [-6.231, 1.363, -3.116], [-16.617, 0.0, -3.116], [-2.077, 1.363, -3.116], [-12.462, 4.557, -1.038], [-14.54, 2.96, -1.038], [-8.308, 4.557, -1.038], [-10.385, 2.96, -1.038], [-4.154, 4.557, -1.038], [-6.231, 2.96, -1.038], [-16.617, 4.557, -1.038], [-2.077, 2.96, -1.038], [-12.462, 0.0, 1.038], [-14.54, 1.363, 1.038], [-8.308, 0.0, 1.038], [-10.385, 1.363, 1.038], [-4.154, 0.0, 1.038], [-6.231, 1.363, 1.038], [-16.617, 0.0, 1.038], [-2.077, 1.363, 1.038], [-12.462, 4.557, 3.116], [-14.54, 2.96, 3.116], [-8.308, 4.557, 3.116], [-10.385, 2.96, 3.116], [-4.154, 4.557, 3.116], [-6.231, 2.96, 3.116], [-16.617, 4.557, 3.116], [-2.077, 2.96, 3.116], [-12.462, 0.0, 5.193], [-14.54, 1.363, 5.193], [-8.308, 0.0, 5.193], [-10.385, 1.363, 5.193], [-4.154, 0.0, 5.193], [-6.231, 1.363, 5.193], [-16.617, 0.0, 5.193], [-2.077, 1.363, 5.193], [-8.326, 4.514, 7.203], [-4.125, 4.517, 7.22], [-12.48, 4.533, 7.245], [-16.617, 4.545, 7.274], [-6.226, 2.961, 7.272], [-10.411, 2.939, 7.29], [-2.05, 2.915, 7.318], [-14.556, 2.927, 7.316], [-8.336, 5.916, 9.192], [-4.131, 5.914, 9.222], [-12.458, 5.923, 9.265], [-0.012, 5.89, 9.342], [-6.234, 1.288, 9.32], [-10.393, 1.35, 9.402], [-14.548, 1.318, 9.44], [-2.07, 1.348, 9.467], [-8.295, 4.388, 11.125], [-4.207, 4.406, 11.163], [-12.418, 4.523, 11.283], [-16.612, 4.467, 11.381], [-6.25, 2.727, 11.497], [-14.474, 2.918, 11.548], [-10.404, 2.836, 11.605], [-2.107, 2.876, 11.666], [-8.294, 5.276, 13.302], [-4.27, 5.301, 13.356], [-12.853, 5.163, 13.587], [-16.35, 5.2, 13.71], [-13.082, 1.786, 13.772], [-2.952, 1.604, 13.996], [-9.829, 1.549, 13.992], [-6.414, 2.12, 14.118], [-16.281, 2.064, 14.312], [-14.409, 3.545, 14.763], [-11.426, 3.405, 14.83], [-1.54, 3.509, 14.796], [-8.446, 3.363, 14.862], [-4.451, 3.384, 14.907], [-14.644, 0.502, 15.329], [-1.229, 0.521, 15.395], [-4.906, 0.524, 15.403], [-7.905, 0.505, 15.366], [-11.572, 0.546, 15.417], [-6.411, 4.572, 16.16], [-9.848, 4.776, 16.222], [-3.012, 4.798, 16.266], [-16.313, 4.571, 16.289], [-12.988, 4.639, 16.422], [-14.661, 2.25, 17.135], [-1.375, 2.306, 17.111], [-11.412, 2.298, 17.154], [-4.733, 2.271, 17.188], [-8.082, 2.283, 17.131], [-9.731, 0.556, 17.903], [-16.312, 0.502, 17.941], [-3.022, 0.574, 17.927], [-6.447, 0.508, 17.926], [-13.051, 0.53, 18.022], [-13.037, 3.478, 18.629], [-16.331, 3.462, 18.542], [-3.036, 3.515, 18.529], [-6.437, 3.493, 18.482], [-9.726, 3.511, 18.521], [-14.71, 5.282, 19.462], [-1.382, 5.292, 19.404], [-4.739, 5.299, 19.351], [-8.072, 5.284, 19.404], [-11.346, 5.297, 19.439], [-13.009, 1.68, 20.371], [-16.378, 1.668, 20.271], [-3.093, 1.719, 20.258], [-6.412, 1.677, 20.208], [-9.663, 1.698, 20.229], [-14.756, 3.474, 21.121], [-1.396, 3.482, 21.085], [-4.805, 3.487, 21.046], [-8.032, 3.477, 21.095], [-11.266, 3.478, 21.108], [-14.737, 0.523, 21.748], [-1.463, 0.526, 21.709], [-4.767, 0.522, 21.684], [-8.039, 0.516, 21.724], [-11.245, 0.517, 21.731], [-13.006, 4.642, 22.469], [-16.398, 4.679, 22.554], [-3.109, 4.631, 22.509], [-6.391, 4.649, 22.569], [-9.656, 4.63, 22.609], [-14.724, 2.341, 23.426], [-1.445, 2.338, 23.397], [-4.761, 2.33, 23.362], [-8.032, 2.326, 23.421], [-11.284, 2.328, 23.41], [-12.968, 0.534, 24.189], [-16.422, 0.563, 24.266], [-3.154, 0.514, 24.246], [-6.383, 0.523, 24.282], [-9.634, 0.499, 24.317]]}, "structure_relaxed_in_r2scan": {"lattice_angstrom": [[0.0, 5.92, 0.0], [-16.617, 0.0, 0.0], [6.497, 3.017, 40.59]], "species": ["Rh", "Rh", "Rh", "Rh", "Rh", "Ge", "Ge", "Ge", "Ge", "Ge", "Ge", "Ge", "Ge", "Ge", "Ge", "Rh", "Rh", "Rh", "Rh", "Rh", "Rh", "Rh", "Rh", "Rh", "Rh", "Ga", "As", "As", "As", "As", "Ga", "Ga", "Ga", "Ga", "In", "As", "In", "As", "As", "As", "In", "In", "Ga", "Ga", "Ga", "Ga", "As", "As", "As", "As", "As", "In", "As", "In", "As", "In", "As", "In", "Ga", "As", "Ga", "As", "Ga", "As", "Ga", "As", "As", "In", "As", "In", "As", "In", "As", "In", "Ga", "As", "Ga", "As", "Ga", "As", "Ga", "As", "As", "In", "As", "In", "As", "In", "As", "In", "Ga", "As", "Ga", "As", "Ga", "As", "Ga", "As", "As", "As", "As", "As", "In", "In", "In", "In", "Ga", "Ga", "Ga", "Ga", "As", "As", "As", "As", "As", "As", "As", "As", "In", "In", "In", "In", "Ga", "Ga", "Ga", "Ga", "As", "As", "As", "As", "Ga", "Rh", "Rh", "Rh", "Rh", "Rh", "Rh", "Rh", "Rh", "Rh", "Rh", "Ge", "Ge", "Ge", "Ge", "Ge", "Ge", "Ge", "Ge", "Ge", "Ge", "Rh", "Rh", "Rh", "Rh", "Rh", "Rh", "Rh", "Rh", "Rh", "Rh", "Ge", "Ge", "Ge", "Ge", "Ge", "Ge", "Ge", "Ge", "Ge", "Ge", "Rh", "Rh", "Rh", "Rh", "Rh", "Rh", "Rh", "Rh", "Rh", "Rh", "Ge", "Ge", "Ge", "Ge", "Ge", "Ge", "Ge", "Ge", "Ge", "Ge", "Rh", "Rh", "Rh", "Rh", "Rh"], "cartesian_positions_angstrom": [[-2.95, 0.506, -15.836], [-9.57, 0.459, -15.806], [-6.216, 0.518, -15.783], [-12.939, 0.495, -15.742], [-16.111, 0.464, -15.689], [-4.562, 2.268, -14.992], [-1.253, 2.205, -15.048], [-7.906, 2.272, -15.012], [-14.502, 2.234, -14.817], [-11.23, 2.182, -14.931], [-2.98, 4.613, -14.247], [-12.898, 4.654, -14.121], [-9.56, 4.521, -14.142], [-16.236, 4.526, -14.05], [-6.186, 4.763, -14.021], [-4.43, 0.496, -13.252], [-8.007, 0.452, -13.268], [-14.6, 0.383, -13.065], [-11.055, 0.429, -13.157], [-1.355, 0.508, -13.16], [-7.613, 3.315, -12.695], [-4.597, 3.338, -12.713], [-1.57, 3.529, -12.599], [-14.323, 3.419, -12.471], [-11.369, 3.444, -12.596], [-16.272, 1.995, -12.161], [-6.223, 1.446, -11.894], [-9.54, 1.943, -11.812], [-12.821, 1.72, -11.532], [-2.896, 1.759, -11.565], [-16.338, 5.135, -11.543], [-9.338, 5.062, -11.588], [-3.194, 5.145, -11.467], [-12.771, 5.206, -11.407], [-6.255, 2.975, -9.647], [-8.389, 4.562, -9.346], [-14.522, 2.9, -9.542], [-4.135, 4.568, -9.268], [-16.597, 4.503, -9.183], [-12.454, 4.468, -9.117], [-10.376, 2.824, -9.341], [-2.098, 2.931, -9.236], [-16.572, 5.938, -7.208], [-8.299, 5.935, -7.264], [-4.204, 5.966, -7.236], [-12.499, 5.945, -7.204], [-6.255, 1.45, -7.39], [-14.543, 1.397, -7.342], [-2.065, 1.301, -7.228], [-10.4, 1.308, -7.239], [-12.462, 4.557, -5.193], [-14.54, 2.96, -5.193], [-8.308, 4.557, -5.193], [-10.385, 2.96, -5.193], [-4.154, 4.557, -5.193], [-6.231, 2.96, -5.193], [-16.617, 4.557, -5.193], [-2.077, 2.96, -5.193], [-12.462, 0.0, -3.116], [-14.54, 1.363, -3.116], [-8.308, 0.0, -3.116], [-10.385, 1.363, -3.116], [-4.154, 0.0, -3.116], [-6.231, 1.363, -3.116], [-16.617, 0.0, -3.116], [-2.077, 1.363, -3.116], [-12.462, 4.557, -1.038], [-14.54, 2.96, -1.038], [-8.308, 4.557, -1.038], [-10.385, 2.96, -1.038], [-4.154, 4.557, -1.038], [-6.231, 2.96, -1.038], [-16.617, 4.557, -1.038], [-2.077, 2.96, -1.038], [-12.462, 0.0, 1.038], [-14.54, 1.363, 1.038], [-8.308, 0.0, 1.038], [-10.385, 1.363, 1.038], [-4.154, 0.0, 1.038], [-6.231, 1.363, 1.038], [-16.617, 0.0, 1.038], [-2.077, 1.363, 1.038], [-12.462, 4.557, 3.116], [-14.54, 2.96, 3.116], [-8.308, 4.557, 3.116], [-10.385, 2.96, 3.116], [-4.154, 4.557, 3.116], [-6.231, 2.96, 3.116], [-16.617, 4.557, 3.116], [-2.077, 2.96, 3.116], [-12.462, 0.0, 5.193], [-14.54, 1.363, 5.193], [-8.308, 0.0, 5.193], [-10.385, 1.363, 5.193], [-4.154, 0.0, 5.193], [-6.231, 1.363, 5.193], [-16.617, 0.0, 5.193], [-2.077, 1.363, 5.193], [-8.328, 4.532, 7.218], [-4.144, 4.525, 7.222], [-12.481, 4.537, 7.24], [-16.627, 4.541, 7.258], [-6.238, 2.956, 7.29], [-10.404, 2.942, 7.301], [-2.07, 2.921, 7.32], [-14.559, 2.93, 7.32], [-8.342, 5.916, 9.24], [-4.158, 5.905, 9.249], [-12.465, 5.936, 9.265], [-0.022, 5.884, 9.326], [-6.246, 1.303, 9.34], [-10.404, 1.364, 9.408], [-14.563, 1.325, 9.427], [-2.084, 1.338, 9.436], [-8.303, 4.386, 11.167], [-4.232, 4.401, 11.19], [-12.453, 4.539, 11.272], [-16.64, 4.467, 11.362], [-6.27, 2.717, 11.552], [-14.504, 2.921, 11.544], [-10.428, 2.855, 11.622], [-2.14, 2.856, 11.628], [-8.416, 5.265, 13.372], [-4.134, 5.291, 13.404], [-12.835, 5.196, 13.584], [-16.364, 5.136, 13.73], [-13.066, 1.787, 13.677], [-2.943, 1.572, 13.907], [-9.833, 1.471, 13.906], [-6.429, 2.109, 14.163], [-16.25, 2.064, 14.353], [-14.369, 3.559, 14.721], [-11.414, 3.39, 14.805], [-1.558, 3.495, 14.789], [-8.493, 3.3, 14.86], [-4.442, 3.363, 14.93], [-14.611, 0.51, 15.341], [-1.199, 0.502, 15.361], [-4.883, 0.519, 15.448], [-7.907, 0.483, 15.446], [-11.561, 0.529, 15.415], [-6.402, 4.559, 16.143], [-9.828, 4.814, 16.194], [-3.003, 4.853, 16.236], [-16.271, 4.576, 16.259], [-12.969, 4.629, 16.396], [-14.658, 2.243, 17.195], [-1.383, 2.337, 17.056], [-11.384, 2.31, 17.119], [-4.712, 2.245, 17.235], [-8.067, 2.293, 17.193], [-9.738, 0.557, 17.945], [-16.385, 0.526, 17.931], [-2.953, 0.588, 17.951], [-6.418, 0.506, 17.946], [-12.973, 0.536, 18.019], [-12.976, 3.495, 18.579], [-16.387, 3.49, 18.494], [-3.033, 3.54, 18.508], [-6.378, 3.508, 18.461], [-9.751, 3.524, 18.505], [-14.701, 5.34, 19.39], [-1.37, 5.306, 19.434], [-4.71, 5.344, 19.365], [-8.061, 5.307, 19.39], [-11.339, 5.325, 19.473], [-12.995, 1.678, 20.329], [-16.374, 1.655, 20.225], [-3.073, 1.745, 20.269], [-6.393, 1.65, 20.211], [-9.694, 1.716, 20.235], [-14.753, 3.485, 21.039], [-1.336, 3.48, 21.078], [-4.798, 3.486, 21.03], [-8.007, 3.477, 21.065], [-11.312, 3.488, 21.109], [-14.722, 0.531, 21.689], [-1.446, 0.519, 21.711], [-4.718, 0.529, 21.694], [-8.069, 0.518, 21.701], [-11.266, 0.525, 21.756], [-13.037, 4.646, 22.448], [-16.35, 4.69, 22.531], [-3.083, 4.606, 22.483], [-6.383, 4.679, 22.518], [-9.661, 4.62, 22.568], [-14.718, 2.375, 23.313], [-1.405, 2.347, 23.382], [-4.75, 2.379, 23.349], [-8.039, 2.345, 23.351], [-11.314, 2.378, 23.417], [-13.063, 0.552, 24.185], [-16.323, 0.576, 24.259], [-3.146, 0.517, 24.248], [-6.384, 0.546, 24.272], [-9.604, 0.517, 24.308]]}}, {"contact_face": "(001)", "contact_strains_percent": [4.7, -6.2], "area_angstrom2": 73.8, "formula": "As41Ga20Ge32In21Rh40", "electron_barrier_eV": -0.16, "hole_barrier_eV": 0.68, "interface_energy_J_per_m2": 0.9, "rough_electron_barriers_at_the_semiconductors_upper_and_lower_faces_from_the_field_in_its_middle_eV": [0.01, -0.33], "k_mesh": [4, 2, 1], "largest_force_eV_per_angstrom": 0.065, "relaxation_settled": true, "thickest_mixed_layer_angstrom": 0.0, "contact_atoms": 72, "contact_atoms_over_3.6_angstrom_from_the_semiconductors": 47, "structure_from_the_learned_potential": {"lattice_angstrom": [[0.0, 5.92, 0.0], [-12.462, 0.0, 0.0], [-4.171, -2.041, 42.313]], "species": ["Rh", "Rh", "Rh", "Rh", "Ge", "Ge", "Ge", "Ge", "Ge", "Ge", "Ge", "Ge", "Rh", "Rh", "Rh", "Rh", "Rh", "Rh", "Rh", "Rh", "Ga", "As", "As", "As", "In", "In", "In", "Ga", "As", "Ga", "Ga", "As", "As", "As", "As", "As", "In", "In", "In", "Ga", "Ga", "Ga", "As", "As", "As", "As", "In", "As", "In", "As", "In", "Ga", "As", "Ga", "As", "Ga", "As", "As", "In", "As", "In", "As", "In", "Ga", "As", "Ga", "As", "Ga", "As", "As", "In", "As", "In", "As", "In", "Ga", "As", "Ga", "As", "Ga", "As", "As", "As", "As", "In", "In", "In", "Ga", "Ga", "Ga", "As", "As", "As", "As", "As", "As", "In", "In", "In", "As", "As", "Ga", "Rh", "Rh", "Rh", "Rh", "Rh", "Rh", "Rh", "Rh", "Ge", "Ge", "Ge", "Ge", "Ge", "Ge", "Ge", "Ge", "Rh", "Rh", "Rh", "Rh", "Rh", "Rh", "Rh", "Rh", "Ge", "Ge", "Ge", "Ge", "Ge", "Ge", "Ge", "Ge", "Rh", "Rh", "Rh", "Rh", "Rh", "Rh", "Rh", "Rh", "Ge", "Ge", "Ge", "Ge", "Ge", "Ge", "Ge", "Ge", "Rh", "Rh", "Rh", "Rh"], "cartesian_positions_angstrom": [[-9.383, 0.828, -18.397], [-3.052, 0.829, -18.396], [0.014, 0.863, -18.419], [-6.216, 0.833, -18.302], [-10.919, 5.023, -17.455], [-1.514, 5.023, -17.455], [-7.82, 4.971, -17.47], [-4.614, 4.972, -17.468], [-2.954, 2.615, -16.784], [-9.477, 2.612, -16.784], [-6.216, 2.614, -16.665], [0.015, 2.633, -16.673], [-4.46, 0.774, -15.692], [-7.973, 0.774, -15.694], [-10.969, 0.879, -15.724], [-1.463, 0.879, -15.729], [-1.453, 4.004, -15.171], [-10.981, 4.005, -15.172], [-8.012, 3.694, -15.19], [-4.424, 3.691, -15.187], [-6.216, 5.302, -14.739], [-12.449, 5.636, -14.071], [-3.23, 5.352, -13.939], [-9.204, 5.357, -13.945], [-6.219, 2.24, -13.776], [-9.715, 2.252, -13.646], [-2.715, 2.246, -13.648], [0.004, 0.216, -11.516], [-6.224, 1.081, -11.479], [-8.447, 5.816, -11.394], [-4.004, 5.819, -11.393], [-10.339, 1.462, -11.263], [-2.109, 1.463, -11.26], [-12.456, 4.678, -9.428], [-8.265, 4.477, -9.344], [-4.185, 4.478, -9.344], [-6.224, 2.825, -9.449], [-10.428, 3.068, -9.221], [-2.022, 3.07, -9.22], [-4.174, 5.908, -7.268], [-8.284, 5.908, -7.268], [-12.459, 5.936, -7.261], [-6.228, 1.357, -7.286], [-2.076, 1.351, -7.262], [-10.378, 1.352, -7.262], [-8.308, 4.557, -5.193], [-10.385, 2.96, -5.193], [-4.154, 4.557, -5.193], [-6.231, 2.96, -5.193], [-12.462, 4.557, -5.193], [-2.077, 2.96, -5.193], [-8.308, 0.0, -3.116], [-10.385, 1.363, -3.116], [-4.154, 0.0, -3.116], [-6.231, 1.363, -3.116], [-12.462, 0.0, -3.116], [-2.077, 1.363, -3.116], [-8.308, 4.557, -1.038], [-10.385, 2.96, -1.038], [-4.154, 4.557, -1.038], [-6.231, 2.96, -1.038], [-12.462, 4.557, -1.038], [-2.077, 2.96, -1.038], [-8.308, 0.0, 1.038], [-10.385, 1.363, 1.038], [-4.154, 0.0, 1.038], [-6.231, 1.363, 1.038], [-12.462, 0.0, 1.038], [-2.077, 1.363, 1.038], [-8.308, 4.557, 3.116], [-10.385, 2.96, 3.116], [-4.154, 4.557, 3.116], [-6.231, 2.96, 3.116], [-12.462, 4.557, 3.116], [-2.077, 2.96, 3.116], [-8.308, 0.0, 5.193], [-10.385, 1.363, 5.193], [-4.154, 0.0, 5.193], [-6.231, 1.363, 5.193], [-12.462, 0.0, 5.193], [-2.077, 1.363, 5.193], [-4.157, 4.517, 7.214], [-12.44, 4.553, 7.257], [-8.336, 4.554, 7.258], [-2.055, 2.969, 7.261], [-6.26, 2.969, 7.262], [-10.388, 2.91, 7.351], [-4.156, 5.934, 9.209], [-8.34, 5.917, 9.329], [-12.437, 5.919, 9.326], [-6.218, 1.342, 9.322], [-2.096, 1.344, 9.322], [-10.388, 1.384, 9.548], [-12.402, 4.28, 11.208], [-8.373, 4.279, 11.213], [-4.158, 4.632, 11.321], [-6.188, 2.791, 11.511], [-2.124, 2.791, 11.513], [-10.39, 2.587, 12.025], [-7.601, 0.616, 12.682], [-0.717, 0.614, 12.679], [-4.158, 0.498, 13.034], [-2.29, 4.747, 13.481], [-6.03, 4.751, 13.484], [-11.834, 4.748, 13.627], [-8.948, 4.752, 13.63], [-5.927, 1.76, 14.125], [-2.388, 1.759, 14.127], [-11.798, 1.764, 14.258], [-8.98, 1.765, 14.261], [-4.159, 3.526, 14.821], [-7.402, 3.532, 15.097], [-0.915, 3.533, 15.097], [-10.39, 3.599, 15.282], [-5.765, 5.866, 15.767], [-2.551, 5.866, 15.767], [-11.89, 5.894, 15.891], [-8.888, 5.894, 15.892], [-4.159, 1.782, 16.664], [-7.294, 1.749, 16.797], [-1.023, 1.75, 16.797], [-10.39, 1.762, 16.906], [-10.39, 4.718, 17.545], [-1.029, 4.716, 17.407], [-4.158, 4.74, 17.288], [-7.287, 4.716, 17.408], [-8.804, 2.932, 18.414], [-11.974, 2.932, 18.415], [-2.63, 2.934, 18.285], [-5.685, 2.934, 18.285], [-10.388, 0.629, 19.193], [-1.038, 0.605, 19.099], [-4.157, 0.599, 18.997], [-7.276, 0.604, 19.099], [-8.816, 4.737, 20.087], [-11.963, 4.738, 20.087], [-2.624, 4.734, 19.992], [-5.692, 4.734, 19.992], [-8.797, 1.774, 20.718], [-11.98, 1.774, 20.718], [-2.632, 1.774, 20.619], [-5.683, 1.774, 20.619], [-10.388, 3.561, 21.637], [-1.081, 3.567, 21.594], [-4.156, 3.564, 21.585], [-7.232, 3.568, 21.594], [-8.83, 5.881, 22.401], [-11.944, 5.881, 22.401], [-2.616, 5.895, 22.304], [-5.697, 5.895, 22.304], [-10.388, 1.764, 23.309], [-1.103, 1.757, 23.271], [-4.157, 1.767, 23.282], [-7.213, 1.757, 23.27]]}, "structure_relaxed_in_r2scan": {"lattice_angstrom": [[0.0, 5.92, 0.0], [-12.462, 0.0, 0.0], [-4.169, -2.043, 42.271]], "species": ["Rh", "Rh", "Rh", "Rh", "Ge", "Ge", "Ge", "Ge", "Ge", "Ge", "Ge", "Ge", "Rh", "Rh", "Rh", "Rh", "Rh", "Rh", "Rh", "Rh", "Ga", "As", "As", "As", "In", "In", "In", "Ga", "As", "Ga", "Ga", "As", "As", "As", "As", "As", "In", "In", "In", "Ga", "Ga", "Ga", "As", "As", "As", "As", "In", "As", "In", "As", "In", "Ga", "As", "Ga", "As", "Ga", "As", "As", "In", "As", "In", "As", "In", "Ga", "As", "Ga", "As", "Ga", "As", "As", "In", "As", "In", "As", "In", "Ga", "As", "Ga", "As", "Ga", "As", "As", "As", "As", "In", "In", "In", "Ga", "Ga", "Ga", "As", "As", "As", "As", "As", "As", "In", "In", "In", "As", "As", "Ga", "Rh", "Rh", "Rh", "Rh", "Rh", "Rh", "Rh", "Rh", "Ge", "Ge", "Ge", "Ge", "Ge", "Ge", "Ge", "Ge", "Rh", "Rh", "Rh", "Rh", "Rh", "Rh", "Rh", "Rh", "Ge", "Ge", "Ge", "Ge", "Ge", "Ge", "Ge", "Ge", "Rh", "Rh", "Rh", "Rh", "Rh", "Rh", "Rh", "Rh", "Ge", "Ge", "Ge", "Ge", "Ge", "Ge", "Ge", "Ge", "Rh", "Rh", "Rh", "Rh"], "cartesian_positions_angstrom": [[-9.383, 0.805, -18.399], [-3.057, 0.805, -18.399], [0.011, 0.866, -18.447], [-6.22, 0.799, -18.281], [-10.924, 5.021, -17.457], [-1.516, 5.02, -17.457], [-7.833, 4.922, -17.514], [-4.607, 4.922, -17.514], [-2.955, 2.611, -16.806], [-9.486, 2.611, -16.806], [-6.221, 2.612, -16.68], [0.011, 2.718, -16.676], [-4.375, 0.695, -15.618], [-8.065, 0.696, -15.619], [-11.023, 0.938, -15.777], [-1.417, 0.937, -15.778], [-1.502, 4.036, -15.141], [-10.94, 4.037, -15.141], [-8.022, 3.642, -15.204], [-4.42, 3.641, -15.204], [-6.22, 5.259, -14.753], [-12.453, 5.645, -14.085], [-3.366, 5.175, -13.722], [-9.078, 5.178, -13.725], [-6.221, 2.164, -13.83], [-9.732, 2.138, -13.711], [-2.71, 2.135, -13.712], [0.007, 0.203, -11.591], [-6.224, 1.14, -11.434], [-8.4, 5.834, -11.328], [-4.048, 5.832, -11.328], [-10.327, 1.445, -11.294], [-2.122, 1.444, -11.294], [-12.457, 4.692, -9.453], [-8.272, 4.491, -9.292], [-4.18, 4.49, -9.292], [-6.226, 2.863, -9.414], [-10.435, 3.067, -9.268], [-2.018, 3.067, -9.268], [-4.164, 5.923, -7.256], [-8.293, 5.923, -7.256], [-12.46, 5.931, -7.281], [-6.228, 1.359, -7.275], [-2.072, 1.366, -7.273], [-10.385, 1.366, -7.272], [-8.308, 4.557, -5.193], [-10.385, 2.96, -5.193], [-4.154, 4.557, -5.193], [-6.231, 2.96, -5.193], [-12.462, 4.557, -5.193], [-2.077, 2.96, -5.193], [-8.308, 0.0, -3.116], [-10.385, 1.363, -3.116], [-4.154, 0.0, -3.116], [-6.231, 1.363, -3.116], [-12.462, 0.0, -3.116], [-2.077, 1.363, -3.116], [-8.308, 4.557, -1.038], [-10.385, 2.96, -1.038], [-4.154, 4.557, -1.038], [-6.231, 2.96, -1.038], [-12.462, 4.557, -1.038], [-2.077, 2.96, -1.038], [-8.308, 0.0, 1.038], [-10.385, 1.363, 1.038], [-4.154, 0.0, 1.038], [-6.231, 1.363, 1.038], [-12.462, 0.0, 1.038], [-2.077, 1.363, 1.038], [-8.308, 4.557, 3.116], [-10.385, 2.96, 3.116], [-4.154, 4.557, 3.116], [-6.231, 2.96, 3.116], [-12.462, 4.557, 3.116], [-2.077, 2.96, 3.116], [-8.308, 0.0, 5.193], [-10.385, 1.363, 5.193], [-4.154, 0.0, 5.193], [-6.231, 1.363, 5.193], [-12.462, 0.0, 5.193], [-2.077, 1.363, 5.193], [-4.154, 4.485, 7.16], [-12.412, 4.588, 7.291], [-8.36, 4.588, 7.291], [-2.017, 2.999, 7.242], [-6.292, 2.999, 7.241], [-10.386, 2.897, 7.39], [-4.155, 5.899, 9.135], [-8.312, 5.938, 9.417], [-12.46, 5.938, 9.417], [-6.195, 1.328, 9.245], [-2.115, 1.328, 9.246], [-10.386, 1.42, 9.633], [-12.638, 4.316, 11.313], [-8.139, 4.316, 11.313], [-4.157, 4.645, 11.263], [-6.006, 2.64, 11.483], [-2.309, 2.64, 11.483], [-10.389, 2.698, 12.086], [-7.752, 0.734, 12.606], [-0.562, 0.734, 12.606], [-4.157, 0.462, 12.998], [-2.188, 4.719, 13.305], [-6.127, 4.719, 13.304], [-11.796, 4.741, 13.655], [-8.981, 4.741, 13.654], [-5.944, 1.731, 14.042], [-2.37, 1.731, 14.042], [-11.75, 1.75, 14.336], [-9.028, 1.75, 14.334], [-4.158, 3.549, 14.713], [-7.377, 3.519, 15.05], [-0.938, 3.52, 15.05], [-10.388, 3.606, 15.338], [-5.759, 5.846, 15.68], [-2.557, 5.846, 15.681], [-11.887, 5.854, 15.934], [-8.891, 5.854, 15.932], [-4.158, 1.765, 16.583], [-7.282, 1.726, 16.772], [-1.034, 1.726, 16.772], [-10.387, 1.739, 16.942], [-10.388, 4.705, 17.56], [-1.112, 4.694, 17.337], [-4.158, 4.711, 17.178], [-7.205, 4.694, 17.337], [-8.782, 2.902, 18.392], [-11.995, 2.902, 18.391], [-2.647, 2.882, 18.232], [-5.669, 2.882, 18.232], [-10.389, 0.636, 19.206], [-1.056, 0.586, 19.049], [-4.158, 0.57, 18.913], [-7.26, 0.585, 19.049], [-8.794, 4.717, 20.059], [-11.984, 4.717, 20.058], [-2.637, 4.696, 19.943], [-5.679, 4.696, 19.943], [-8.746, 1.747, 20.696], [-12.032, 1.747, 20.696], [-2.662, 1.742, 20.555], [-5.654, 1.742, 20.555], [-10.389, 3.539, 21.564], [-1.098, 3.557, 21.551], [-4.158, 3.55, 21.547], [-7.218, 3.557, 21.552], [-8.829, 5.838, 22.366], [-11.95, 5.838, 22.366], [-2.624, 5.852, 22.236], [-5.692, 5.852, 22.236], [-10.389, 1.741, 23.251], [-1.161, 1.728, 23.225], [-4.158, 1.75, 23.268], [-7.155, 1.728, 23.225]]}}, {"contact_face": "(010)", "contact_strains_percent": [4.7, -3.0], "area_angstrom2": 73.8, "formula": "As39Ga18Ge31In21Rh32", "electron_barrier_eV": -0.04, "hole_barrier_eV": 0.56, "interface_energy_J_per_m2": 0.9, "rough_electron_barriers_at_the_semiconductors_upper_and_lower_faces_from_the_field_in_its_middle_eV": [0.09, -0.18], "k_mesh": [4, 2, 1], "largest_force_eV_per_angstrom": 0.11, "relaxation_settled": true, "thickest_mixed_layer_angstrom": 0.0, "contact_atoms": 63, "contact_atoms_over_3.6_angstrom_from_the_semiconductors": 42, "structure_from_the_learned_potential": {"lattice_angstrom": [[0.0, 5.92, 0.0], [-12.462, 0.0, 0.0], [0.37, 2.202, 40.495]], "species": ["Rh", "Rh", "Ge", "Ge", "Rh", "Ge", "Rh", "Ge", "Ge", "Ge", "Rh", "Rh", "Ge", "Ge", "Rh", "Rh", "Rh", "As", "In", "As", "In", "In", "As", "Ga", "As", "As", "Ga", "Ga", "As", "As", "As", "In", "As", "In", "In", "Ga", "Ga", "Ga", "As", "As", "As", "As", "In", "As", "In", "As", "In", "Ga", "As", "Ga", "As", "Ga", "As", "As", "In", "As", "In", "As", "In", "Ga", "As", "Ga", "As", "Ga", "As", "As", "In", "As", "In", "As", "In", "Ga", "As", "Ga", "As", "Ga", "As", "As", "As", "As", "In", "In", "In", "Ga", "Ga", "As", "Ga", "As", "As", "As", "In", "In", "As", "As", "In", "Ge", "Ge", "Rh", "Rh", "Rh", "Ge", "Rh", "Ge", "Rh", "Ge", "Rh", "Ge", "Rh", "Ge", "Ge", "Ge", "Rh", "Rh", "Rh", "Rh", "Ge", "Ge", "Ge", "Ge", "Rh", "Rh", "Ge", "Ge", "Rh", "Rh", "Ge", "Ge", "Rh", "Rh", "Rh", "Rh", "Ge", "Ge", "Ge", "Ge", "Rh", "Rh", "Ge", "Ge", "Rh", "Rh"], "cartesian_positions_angstrom": [[-9.854, 4.3, -17.531], [-9.233, 1.352, -17.514], [-7.549, 5.394, -17.422], [-1.207, 5.688, -17.335], [-3.733, 4.386, -17.33], [-11.542, 2.46, -17.376], [-2.986, 1.422, -17.31], [-5.428, 2.682, -17.265], [-1.969, 3.207, -15.971], [-4.644, 0.259, -15.791], [-12.232, 4.368, -15.769], [-6.873, 1.324, -15.76], [-10.299, 5.964, -15.711], [-8.62, 3.114, -15.684], [-6.36, 4.4, -15.444], [-0.316, 1.397, -15.393], [-2.443, 5.459, -15.021], [-8.159, 5.671, -14.216], [-10.766, 2.659, -14.07], [-0.403, 5.47, -13.739], [-5.949, 2.488, -13.624], [-2.486, 1.908, -13.6], [-3.979, 4.34, -13.442], [-8.308, 6.054, -11.654], [-10.406, 1.51, -11.631], [-6.122, 1.289, -11.362], [-4.124, 5.684, -11.278], [-12.427, 6.03, -11.29], [-2.128, 1.257, -11.151], [-8.314, 4.618, -9.523], [-12.402, 4.53, -9.346], [-10.32, 2.951, -9.419], [-4.197, 4.486, -9.185], [-6.291, 2.958, -9.33], [-2.071, 3.022, -9.231], [-8.321, 5.886, -7.314], [-12.427, 5.916, -7.264], [-4.168, 5.961, -7.214], [-10.363, 1.379, -7.314], [-6.269, 1.358, -7.268], [-2.051, 1.343, -7.241], [-8.308, 4.557, -5.193], [-10.385, 2.96, -5.193], [-4.154, 4.557, -5.193], [-6.231, 2.96, -5.193], [-12.462, 4.557, -5.193], [-2.077, 2.96, -5.193], [-8.308, 0.0, -3.116], [-10.385, 1.363, -3.116], [-4.154, 0.0, -3.116], [-6.231, 1.363, -3.116], [-12.462, 0.0, -3.116], [-2.077, 1.363, -3.116], [-8.308, 4.557, -1.038], [-10.385, 2.96, -1.038], [-4.154, 4.557, -1.038], [-6.231, 2.96, -1.038], [-12.462, 4.557, -1.038], [-2.077, 2.96, -1.038], [-8.308, 0.0, 1.038], [-10.385, 1.363, 1.038], [-4.154, 0.0, 1.038], [-6.231, 1.363, 1.038], [-12.462, 0.0, 1.038], [-2.077, 1.363, 1.038], [-8.308, 4.557, 3.116], [-10.385, 2.96, 3.116], [-4.154, 4.557, 3.116], [-6.231, 2.96, 3.116], [-12.462, 4.557, 3.116], [-2.077, 2.96, 3.116], [-8.308, 0.0, 5.193], [-10.385, 1.363, 5.193], [-4.154, 0.0, 5.193], [-6.231, 1.363, 5.193], [-12.462, 0.0, 5.193], [-2.077, 1.363, 5.193], [-0.019, 4.528, 7.198], [-8.258, 4.513, 7.25], [-4.207, 4.571, 7.291], [-2.112, 2.989, 7.244], [-10.389, 2.979, 7.258], [-6.214, 2.88, 7.381], [-8.191, 5.959, 9.226], [-0.01, 5.781, 9.3], [-10.375, 1.202, 9.193], [-4.211, 6.019, 9.308], [-2.064, 1.337, 9.257], [-6.243, 1.52, 9.688], [-0.03, 4.169, 11.196], [-10.41, 2.452, 11.41], [-2.463, 2.75, 11.412], [-3.777, 5.056, 11.563], [-8.124, 5.19, 11.626], [-7.028, 1.866, 12.599], [-5.857, 4.935, 12.754], [-11.304, 4.866, 13.231], [-9.481, 0.596, 13.265], [-9.008, 3.652, 13.287], [-3.222, 0.795, 13.323], [-1.117, 1.818, 13.63], [-6.319, 3.538, 14.709], [-1.873, 5.305, 14.772], [-5.773, 0.539, 14.73], [-10.336, 2.381, 14.866], [-11.976, 0.599, 14.958], [-4.111, 2.471, 14.808], [-0.156, 3.582, 14.981], [-8.037, 5.379, 14.898], [-11.115, 4.754, 16.58], [-4.96, 4.765, 16.404], [-3.291, 0.664, 16.37], [-9.468, 0.651, 16.546], [-2.683, 3.619, 16.49], [-8.841, 3.596, 16.444], [-1.035, 1.788, 16.584], [-7.158, 1.779, 16.411], [-1.869, 5.405, 18.126], [-8.005, 5.38, 18.147], [-12.005, 0.631, 18.146], [-5.742, 0.6, 18.115], [-4.08, 2.403, 18.138], [-10.317, 2.448, 18.139], [-0.158, 3.591, 18.163], [-6.355, 3.562, 18.052], [-11.147, 4.775, 19.788], [-4.959, 4.701, 19.777], [-3.263, 0.627, 19.832], [-9.489, 0.645, 19.771], [-2.667, 3.595, 19.781], [-8.839, 3.602, 19.782], [-0.998, 1.767, 19.811], [-7.168, 1.82, 19.76], [-1.857, 5.39, 21.48], [-7.989, 5.373, 21.386], [-12.034, 0.617, 21.521], [-5.736, 0.61, 21.357], [-4.068, 2.453, 21.482], [-10.341, 2.415, 21.388], [-0.153, 3.588, 21.364], [-6.327, 3.563, 21.544]]}, "structure_relaxed_in_r2scan": {"lattice_angstrom": [[0.0, 5.92, 0.0], [-12.462, 0.0, 0.0], [0.382, 2.201, 40.467]], "species": ["Rh", "Rh", "Ge", "Ge", "Rh", "Ge", "Rh", "Ge", "Ge", "Ge", "Rh", "Rh", "Ge", "Ge", "Rh", "Rh", "Rh", "As", "In", "As", "In", "In", "As", "Ga", "As", "As", "Ga", "Ga", "As", "As", "As", "In", "As", "In", "In", "Ga", "Ga", "Ga", "As", "As", "As", "As", "In", "As", "In", "As", "In", "Ga", "As", "Ga", "As", "Ga", "As", "As", "In", "As", "In", "As", "In", "Ga", "As", "Ga", "As", "Ga", "As", "As", "In", "As", "In", "As", "In", "Ga", "As", "Ga", "As", "Ga", "As", "As", "As", "As", "In", "In", "In", "Ga", "Ga", "As", "Ga", "As", "As", "As", "In", "In", "As", "As", "In", "Ge", "Ge", "Rh", "Rh", "Rh", "Ge", "Rh", "Ge", "Rh", "Ge", "Rh", "Ge", "Rh", "Ge", "Ge", "Ge", "Rh", "Rh", "Rh", "Rh", "Ge", "Ge", "Ge", "Ge", "Rh", "Rh", "Ge", "Ge", "Rh", "Rh", "Ge", "Ge", "Rh", "Rh", "Rh", "Rh", "Ge", "Ge", "Ge", "Ge", "Rh", "Rh", "Ge", "Ge", "Rh", "Rh"], "cartesian_positions_angstrom": [[-9.87, 4.315, -17.525], [-9.251, 1.362, -17.449], [-7.614, 5.398, -17.421], [-1.244, 5.66, -17.363], [-3.742, 4.416, -17.352], [-11.534, 2.466, -17.38], [-2.988, 1.432, -17.325], [-5.404, 2.653, -17.264], [-1.974, 3.231, -16.033], [-4.618, 0.251, -15.779], [-12.258, 4.392, -15.764], [-6.828, 1.309, -15.753], [-10.28, 5.903, -15.68], [-8.633, 3.053, -15.656], [-6.403, 4.41, -15.479], [-0.382, 1.406, -15.414], [-2.432, 5.441, -14.992], [-8.159, 5.668, -14.227], [-10.796, 2.692, -14.088], [-0.357, 5.494, -13.733], [-5.961, 2.524, -13.636], [-2.487, 1.922, -13.611], [-3.961, 4.331, -13.399], [-8.298, 6.028, -11.684], [-10.386, 1.514, -11.618], [-6.116, 1.278, -11.372], [-4.09, 5.684, -11.274], [-12.4, 6.042, -11.286], [-2.107, 1.25, -11.148], [-8.305, 4.616, -9.515], [-12.4, 4.532, -9.334], [-10.319, 2.946, -9.421], [-4.196, 4.488, -9.174], [-6.285, 2.946, -9.35], [-2.067, 3.022, -9.247], [-8.314, 5.883, -7.321], [-12.422, 5.918, -7.267], [-4.163, 5.964, -7.216], [-10.357, 1.376, -7.307], [-6.264, 1.36, -7.267], [-2.048, 1.346, -7.241], [-8.308, 4.557, -5.193], [-10.385, 2.96, -5.193], [-4.154, 4.557, -5.193], [-6.231, 2.96, -5.193], [-12.462, 4.557, -5.193], [-2.077, 2.96, -5.193], [-8.308, 0.0, -3.116], [-10.385, 1.363, -3.116], [-4.154, 0.0, -3.116], [-6.231, 1.363, -3.116], [-12.462, 0.0, -3.116], [-2.077, 1.363, -3.116], [-8.308, 4.557, -1.038], [-10.385, 2.96, -1.038], [-4.154, 4.557, -1.038], [-6.231, 2.96, -1.038], [-12.462, 4.557, -1.038], [-2.077, 2.96, -1.038], [-8.308, 0.0, 1.038], [-10.385, 1.363, 1.038], [-4.154, 0.0, 1.038], [-6.231, 1.363, 1.038], [-12.462, 0.0, 1.038], [-2.077, 1.363, 1.038], [-8.308, 4.557, 3.116], [-10.385, 2.96, 3.116], [-4.154, 4.557, 3.116], [-6.231, 2.96, 3.116], [-12.462, 4.557, 3.116], [-2.077, 2.96, 3.116], [-8.308, 0.0, 5.193], [-10.385, 1.363, 5.193], [-4.154, 0.0, 5.193], [-6.231, 1.363, 5.193], [-12.462, 0.0, 5.193], [-2.077, 1.363, 5.193], [-0.012, 4.525, 7.198], [-8.258, 4.512, 7.247], [-4.202, 4.577, 7.284], [-2.112, 2.994, 7.246], [-10.382, 2.97, 7.272], [-6.209, 2.882, 7.385], [-8.162, 5.949, 9.241], [-0.007, 5.801, 9.295], [-10.352, 1.192, 9.203], [-4.223, 6.025, 9.319], [-2.064, 1.334, 9.241], [-6.248, 1.542, 9.686], [-0.014, 4.185, 11.18], [-10.372, 2.473, 11.426], [-2.382, 2.763, 11.404], [-3.754, 5.022, 11.53], [-8.072, 5.186, 11.636], [-7.084, 1.844, 12.675], [-5.806, 4.948, 12.77], [-11.341, 4.831, 13.275], [-9.54, 0.594, 13.268], [-8.993, 3.692, 13.315], [-3.227, 0.805, 13.297], [-1.126, 1.833, 13.635], [-6.322, 3.547, 14.693], [-1.888, 5.287, 14.766], [-5.746, 0.529, 14.759], [-10.363, 2.392, 14.842], [-11.994, 0.59, 14.975], [-4.116, 2.46, 14.824], [-0.178, 3.562, 15.032], [-8.008, 5.402, 14.891], [-11.104, 4.747, 16.598], [-4.921, 4.724, 16.394], [-3.264, 0.652, 16.366], [-9.456, 0.656, 16.48], [-2.687, 3.619, 16.484], [-8.869, 3.611, 16.41], [-1.059, 1.764, 16.608], [-7.173, 1.797, 16.392], [-1.872, 5.422, 18.14], [-8.0, 5.42, 18.118], [-11.986, 0.629, 18.132], [-5.75, 0.611, 18.025], [-4.1, 2.437, 18.141], [-10.32, 2.454, 18.128], [-0.158, 3.583, 18.141], [-6.366, 3.582, 18.02], [-11.136, 4.736, 19.779], [-4.967, 4.672, 19.776], [-3.301, 0.623, 19.837], [-9.481, 0.633, 19.761], [-2.647, 3.589, 19.775], [-8.834, 3.586, 19.737], [-1.011, 1.729, 19.8], [-7.139, 1.78, 19.752], [-1.851, 5.407, 21.429], [-7.982, 5.383, 21.382], [-12.023, 0.621, 21.487], [-5.747, 0.609, 21.42], [-4.087, 2.487, 21.441], [-10.329, 2.441, 21.389], [-0.148, 3.591, 21.366], [-6.345, 3.555, 21.553]]}}], "notes_on_the_results": {"notes": ["at electron barriers under 0.17 eV the Fermi level is inside r²SCAN's own conduction band, whose electrons may hold the barrier up", "the search could add or remove atoms at the chemical potentials given, as if from a reservoir, and the interface energy includes what that gained; had the two crystals been their only source, with pure elements left over or the alloy's proportions shifted, the same cells would give 1.21 J/m², or less if those elements reacted in turn", "the learned potential has this contact's own cell up to 4% from r²SCAN's, so its choice of cells, and the strain energy that the interface energy rests on, are less sure", "the calculated gap is 0.2 to 0.4 eV narrower than the measured one"]}, "run_times": ["structure search with the learned potential PET-MAD, 3 runs (141 to 196 atoms): 529 to 1,065 s each on 16 vCPUs (AMD EPYC, Intel Xeon).", "r²SCAN relaxation in our DFT code (196 atoms): 278 s on 60 vCPUs (Intel Xeon).", "r²SCAN single point in our DFT code (196 atoms): 735 s on 60 vCPUs (Intel Xeon).", "r²SCAN relaxation in our DFT code, 2 runs (141 to 154 atoms): 145 to 469 s each on 16 vCPUs (AMD EPYC).", "r²SCAN single point in our DFT code, 2 runs (141 to 154 atoms): 143 to 159 s each on 16 vCPUs (AMD EPYC)."]}